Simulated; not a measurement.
{"formula": "NiAlW2O8", "space_group": "P1", "property": "electronic permittivity and Born charges", "method": {"name": "HSE06 perturbation theory, with the ions held, on the structure from r²SCAN+U (U = 2.4 eV on Ni and 3 eV on W), in its magnetic order", "program": "dft", "known_error": "In our tests of HSE06 on 15 magnetic insulators, beside four in which it gave no value or didn't finish, the electronic permittivity was typically 6% from the measured one, and no crystal's mean error was much over 10%, except in two compounds of Eu, whose values were 20 and 51% too high, but no tested crystal had a moment on a 4d or 5d metal."}, "notes": ["The indices and the reflectance, at normal incidence, hold well below the gap and above the vibrations, and the polarisability is by Clausius and Mossotti's relation. A single permittivity is a mean over directions, and the single index and the reflectance follow from the mean electronic permittivity. The principal indices are listed lowest first, and the birefringence is their spread.", "Tensors have x along a and y in the plane of a and b, and a Born tensor is that of the atom at its site's listed position, with a row for each direction of the field. An element's sites are numbered in the structure's order.", "The structure's stability wasn't tested in HSE06.", "The values leave out spin–orbit coupling.", "The remaining notes are on the crystal's structure and ground state.", "The gap in r²SCAN+U may be too narrow, but a U on Mo or W can also open a gap in a crystal that is really a metal.", "The magnetic orders were compared without spin–orbit coupling, which is strong on W, and can change which is lowest.", "r²SCAN+U can choose the wrong magnetic order, or give one to a crystal that really has none."], "caution": "Some of these results are doubtful; see the notes after them.", "structure": {"cell": {"a": 4.973, "b": 5.528, "c": 9.017, "alpha": 90.27, "beta": 90.61, "gamma": 90.8}, "sites": [["Ni", "1a", 0, 0, 0], ["Ni", "1a", 0.4987, 0.2886, 0.5006], ["Al", "1a", 0.001, 0.9857, 0.5008], ["Al", "1a", 0.4979, 0.3006, 0.0016], ["W", "1a", 0.0055, 0.4792, 0.7511], ["W", "1a", 0.5061, 0.8215, 0.7479], ["W", "1a", 0.5122, 0.8234, 0.2457], ["W", "1a", 0.9971, 0.4794, 0.2527], ["O", "1a", 0.14, 0.2571, 0.3775], ["O", "1a", 0.1542, 0.7675, 0.3598], ["O", "1a", 0.1593, 0.7628, 0.8564], ["O", "1a", 0.1753, 0.2831, 0.8839], ["O", "1a", 0.3181, 0.0172, 0.6082], ["O", "1a", 0.319, 0.5319, 0.6371], ["O", "1a", 0.3287, 0.5303, 0.1355], ["O", "1a", 0.3502, 0.0456, 0.1134], ["O", "1a", 0.6383, 0.0402, 0.881], ["O", "1a", 0.6739, 0.5231, 0.8617], ["O", "1a", 0.6765, 0.0114, 0.3879], ["O", "1a", 0.6838, 0.5276, 0.3601], ["O", "1a", 0.824, 0.2871, 0.1126], ["O", "1a", 0.8262, 0.7621, 0.1309], ["O", "1a", 0.8306, 0.7609, 0.6277], ["O", "1a", 0.8577, 0.258, 0.6189]], "relaxed_in": "r²SCAN+U (U = 2.4 eV on Ni and 3 eV on W)", "starting_structure": "a calculated one from the Materials Project"}, "values": {"electronic_permittivity": 5.41, "refractive_index": 2.33, "principal_refractive_indices": [2.218, 2.315, 2.439], "birefringence": 0.221, "reflectance_below_the_gap": 0.159, "electronic_polarisability_Å3_per_formula_unit": 17.6, "electronic_permittivity_tensor": [[5.93, 0.06, 0.1], [0.06, 5.29, -0.16], [0.1, -0.16, 5.0]], "born_charges_e": [{"site": "Ni1", "mean": 2.46, "tensor": [[2.23, 0.2, 0.03], [0.06, 2.46, 0.04], [-0.08, 0.04, 2.68]]}, {"site": "Ni2", "mean": 2.54, "tensor": [[2.32, 0, -0.14], [0.12, 2.49, 0.01], [-0.13, 0, 2.8]]}, {"site": "Al1", "mean": 3.96, "tensor": [[3.35, 0.16, 0.43], [-0.03, 4.03, 0.32], [0.09, 0.06, 4.5]]}, {"site": "Al2", "mean": 3.95, "tensor": [[3.57, -0.04, 0.1], [-0.03, 3.83, -0.05], [0.13, 0.14, 4.47]]}, {"site": "W1", "mean": 7.28, "tensor": [[8.68, 0.5, 0.3], [-0.43, 7.18, 0.22], [0.6, 0.28, 5.97]]}, {"site": "W2", "mean": 5.27, "tensor": [[6.16, 0.69, 0.97], [0.61, 5.15, 0.5], [0.48, 0.36, 4.5]]}, {"site": "W3", "mean": 5.14, "tensor": [[6.01, 0.08, 0.98], [0.52, 4.95, 0.48], [0.38, 0.56, 4.45]]}, {"site": "W4", "mean": 7.05, "tensor": [[8.41, -0.32, 0.19], [-0.61, 7.01, 0.26], [0.49, -0.02, 5.74]]}, {"site": "O1", "mean": -2.38, "tensor": [[-1.99, 0.63, -0.87], [0.75, -2.71, 1.38], [-0.9, 1.3, -2.44]]}, {"site": "O2", "mean": -2.4, "tensor": [[-2.72, -1.16, 0.15], [-0.53, -2.55, -0.86], [0.44, -0.71, -1.92]]}, {"site": "O3", "mean": -2.47, "tensor": [[-2.97, -1.3, 0.2], [-0.72, -2.58, -0.91], [0.4, -0.86, -1.85]]}, {"site": "O4", "mean": -2.43, "tensor": [[-2.03, 0.2, -0.66], [1.01, -2.65, 1.7], [-0.94, 1.22, -2.6]]}, {"site": "O5", "mean": -2.19, "tensor": [[-2.05, 0.36, -1.06], [0.5, -2.29, 0.96], [-0.67, 0.99, -2.24]]}, {"site": "O6", "mean": -2.5, "tensor": [[-3.58, -0.86, 0.87], [-0.55, -2.02, -0.37], [0.84, -0.38, -1.91]]}, {"site": "O7", "mean": -2.54, "tensor": [[-3.54, -0.73, 0.72], [-0.6, -2.12, -0.3], [0.78, -0.41, -1.96]]}, {"site": "O8", "mean": -2.13, "tensor": [[-1.78, 0.73, -1.11], [0.44, -2.43, 0.99], [-0.53, 0.8, -2.19]]}, {"site": "O9", "mean": -2.25, "tensor": [[-1.71, -0.62, -0.95], [-0.44, -2.51, -1.37], [-0.88, -1.28, -2.52]]}, {"site": "O10", "mean": -2.45, "tensor": [[-3.15, 0.81, 0.39], [0.45, -2.25, 0.66], [0.58, 0.49, -1.95]]}, {"site": "O11", "mean": -2.28, "tensor": [[-1.87, -0.19, -0.8], [-0.71, -2.18, -1.44], [-0.91, -1.38, -2.79]]}, {"site": "O12", "mean": -2.32, "tensor": [[-3.03, 1.06, 0.38], [0.48, -2.06, 0.6], [0.81, 0.46, -1.86]]}, {"site": "O13", "mean": -2.37, "tensor": [[-1.95, -0.41, -0.9], [-0.73, -2.49, -1.48], [-0.96, -1.21, -2.65]]}, {"site": "O14", "mean": -2.17, "tensor": [[-3.16, 0.35, 0.94], [0.68, -1.76, 0.11], [0.34, 0.49, -1.6]]}, {"site": "O15", "mean": -2.31, "tensor": [[-3.15, 0.5, 0.83], [0.46, -1.77, 0.13], [0.46, 0.47, -2.0]]}, {"site": "O16", "mean": -2.46, "tensor": [[-2.04, -0.64, -1.0], [-0.69, -2.72, -1.57], [-0.83, -1.42, -2.62]]}]}, "ground_state": {"method": "r²SCAN+U", "program": "dft", "energy_above_hull_meV_per_atom": 48, "magnetic_order": "antiferromagnetic"}, "notes_on_the_results": {"notes": ["Where the gap without exact exchange is narrow or closed, as it is here, HSE06's electronic permittivity can be far off.", "The remaining notes are on the crystal's structure and ground state.", "The ground state's band edges weren't searched for again with spin–orbit coupling, so its gap with that may be too wide."]}, "run_times": {"this_property": ["HSE06 single point (48 atoms, 16 k-points, spin-polarised): 38 min on 16 vCPUs (Intel Xeon).", "HSE06 DFPT permittivity and Born charges with their ground state (48 atoms, 16 k-points, further k-points of its own for the field's response, spin-polarised): 69 min on 32 vCPUs (Intel Xeon).", "Together these used 47 vCPU-hours."]}}